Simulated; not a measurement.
{"formula": "RbBe2MoF8", "space_group": "R-3", "property": "electric field gradients and quadrupole couplings", "method": {"name": "r²SCAN+U (U = 2.7 eV on Mo)", "program": "dft", "known_error": "In our tests on 74 crystals, none a known magnet or with a U, 83 quadrupole couplings lay typically 10% from the measured ones, but small ones can be far off, and in four salts with nearly degenerate d orbitals Fe's Mössbauer splittings were mostly 1.6 to 3 times too large."}, "notes": ["The gradients are for atoms at rest. Vzz is the tensor's principal value of largest size. A coupling is the size of eQVzz/h, for the isotope's tabulated quadrupole moment Q (Stone, IAEA, INDC(NDS)-0833, 2021). A site's number counts its element's sites in the structure's order.", "The gradients are those of the magnetic state, whose order, uneven filling of the orbitals or slight distortion can give a site a gradient or an asymmetry that the structure's symmetry forbids. Where it makes a site's atoms differ, the largest is given. An NQR line leaves out the hyperfine field of that order, which would split it.", "The remaining notes are on the crystal's structure and ground state.", "The gap in r²SCAN+U may be too narrow, but a U on Mo or W can also open a gap in a crystal that is really a metal.", "r²SCAN+U can choose the wrong magnetic order, or give one to a crystal that really has none."], "caution": "The crystal's structure or ground state is in some doubt; see the notes after the results.", "structure": {"cell": {"a": 4.874, "c": 24.562}, "sites": [["Rb", "3a", 0, 0, 0], ["Be", "6c", 0, 0, 0.2411], ["Mo", "3b", 0, 0, 0.5], ["F", "6c", 0, 0, 0.3013], ["F", "18f", 0.0169, 0.308, 0.2172]], "relaxed_in": "r²SCAN+U (U = 2.7 eV on Mo)", "starting_structure": "a calculated one from the Alexandria database"}, "values": {"sites": {"Rb": {"Vzz_1e21_V_per_m2": 6.25, "asymmetry": 0.0, "Vzz_axis": "along c", "isotope": "87Rb", "quadrupole_coupling_size_MHz": 20.2, "highest_NQR_line_MHz": 10.1}, "Be": {"Vzz_1e21_V_per_m2": -0.43, "asymmetry": 0.0, "isotope": "9Be", "quadrupole_coupling_size_MHz": 0.55, "highest_NQR_line_MHz": 0.275}, "Mo": {"Vzz_1e21_V_per_m2": -1.44, "asymmetry": 0.0, "isotope": "95Mo", "quadrupole_coupling_size_MHz": 0.765, "highest_NQR_line_MHz": 0.229}, "F1": {"Vzz_1e21_V_per_m2": 5.24, "asymmetry": 0.0}, "F2": {"Vzz_1e21_V_per_m2": 9.87, "asymmetry": 0.36}}}, "ground_state": {"method": "r²SCAN+U", "program": "dft", "energy_above_hull_meV_per_atom": 5, "magnetic_order": "ferromagnetic", "kind_of_order_is_decided_in_this_method": false}, "notes_on_the_results": {"notes": ["The remaining notes are on the crystal's structure and ground state.", "The magnetic order is undecided, since the lowest states are too close to rank with confidence."]}, "run_times": {"this_property": ["r²SCAN+U single point with electric field gradients (12 atoms, 256 k-points, spin-polarised): 11 s on 16 vCPUs (AMD EPYC)."]}}